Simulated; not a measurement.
{"formula": "KSb4F13", "space_group": "I-4", "property": "surface energy and band edges", "of": {"face": "(1 2 1)", "terminations": ["F, with 2 F at 0.47 Å beneath it as cut", "2 F, with F at 0.32 Å beneath it as cut"]}, "method": {"name": "r²SCAN on a slab", "program": "dft"}, "notes": ["The slab's two sides differ, so its energy and stress are their means, and any pair of numbers is in the order of the terminations.", "The slab is bare and stoichiometric. A learned potential (PET-OMat) chose its cut.", "The values leave out spin–orbit coupling.", "The remaining notes are on the crystal's structure and ground state.", "The gap of a halide in r²SCAN is typically 25 to 35% too narrow, by our tests."], "caution": "Some of these results are doubtful; see the notes after them.", "values": {"mean_surface_energy_J_per_m2": null, "ionisation_energy_eV": null, "electron_affinity_eV": null}, "structure": {"cell": {"a": 9.551, "c": 6.371}, "sites": [["K", "2a", 0, 0, 0], ["Sb", "8g", 0.0241, 0.2979, 0.497], ["F", "2c", 0, 0.5, 0.25], ["F", "8g", 0.0709, 0.8501, 0.6633], ["F", "8g", 0.0846, 0.3675, 0.9032], ["F", "8g", 0.0959, 0.7701, 0.2713]], "relaxed_in": "r²SCAN", "starting_structure": "a calculated one from the Materials Project", "slab": {"atoms": 90, "thickness_A": 17.7, "surface_cell": {"a": 7.47, "b": 11.48, "gamma": 107.2}}}, "ground_state": {"method": "r²SCAN", "program": "dft", "energy_above_hull_meV_per_atom": 0, "magnetic_order": "none"}, "notes_on_the_results": {"notes": ["As cut, the slab has an electric field inside, from a polar cut or from charge that passes between its sides, and it wasn't relaxed. Another termination of this face needn't have one. Such a field tilts a slab's levels, and makes its energy depend on its thickness. So its figures are unreliable, and none is given as a value.", "The cut breaks 4.9 K–F (2.67 to 2.94 Å) and 1.2 Sb–F (2.50 Å) bonds per nm², besides 4.9 Sb–F (2.68 to 2.73 Å) contacts, for the two new faces together."], "on_the_method": {"known_error": "None applies, since it gives no value."}}, "run_times": {"this_property": ["The learned potential PET-OMat, first guess at the structure, which DFT may not use (18 atoms): 9 s on 4 vCPUs (Intel Xeon).", "The learned potential PET-OMat, screening and relaxations of candidate slabs, 4 runs (at most 128 atoms): from 2.9 min (1 face) to 10 min (14 faces) on 16 vCPUs, summing to 21 min.", "r²SCAN single point, 21 runs: from 10 s (36 atoms, 24 k-points) to 22 min (180 atoms, 20 k-points, cell with vacuum) on 16 vCPUs, summing to 41 min.", "r²SCAN single point, 4 runs: from 28 s (18 atoms, 42 k-points) to 78 s (72 atoms, 2 k-points, cell with vacuum) on 4 vCPUs (Intel Xeon), summing to 3.1 min.", "r²SCAN relaxation in a fixed cell, 8 runs (6 k-points, cell with vacuum): from 30 s (54 atoms, 8 steps) to 3.8 min (108 atoms, 7 steps) on 16 vCPUs, summing to 11 min.", "r²SCAN single point with band energies, 4 runs (cell with vacuum): from 2.1 min (90 atoms, 12 k-points, bands at 14 k-points) to 5.0 min (108 atoms, 8 k-points, bands at 14 k-points) on 16 vCPUs (Intel Xeon), summing to 15 min.", "r²SCAN single point with band energies, 2 runs (18 atoms, bands at 1 k-point): 12 s (3×3×3 k-mesh) and 15 s (45 k-points) on 4 vCPUs (Intel Xeon).", "HSE06 single point with band energies (18 atoms, 3×3×3 k-mesh, bands at 2 k-points): 32 s on 16 vCPUs (AMD EPYC).", "HSE06 single point, 4 runs (cell with vacuum): from 42 s (54 atoms, 4 k-points) to 98 s (72 atoms, 2 k-points) on 16 vCPUs, summing to 4.6 min.", "Together these used 25 vCPU-hours.", "These runs were for 8 cuts of its faces together."]}}